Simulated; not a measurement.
{"formula": "Ag3Co(CN)6", "space_group": "P-31m", "property": "spin–orbit splittings at the band edges", "method": {"name": "r²SCAN with spin–orbit coupling", "program": "dft", "known_error": "In our tests on 11 semiconductors with no atom heavier than tellurium, r²SCAN's split-off energies were typically 5% under the measured ones (in Carrier and Wei, arXiv:cond-mat/0403409), while its gaps are usually too narrow, and its spin splittings have had only one test against measurement (Sakano et al., arXiv:1205.3005)."}, "notes": ["The bands, and so the gap, were made self-consistent with spin–orbit coupling, with no atom moved.", "The crystal has an inversion, which with time reversal keeps every level twofold, so no band's spins are split.", "The remaining notes are on the crystal's structure and ground state.", "The gap in r²SCAN is typically 20 to 30% too narrow, by our tests."], "caution": "The crystal's structure or ground state is in some doubt; see the notes after the results.", "values": {"r²SCAN_gap_without_the_coupling_eV": 3.49, "r²SCAN_gap_with_the_coupling_eV": 3.44, "valence_top_at": "A", "conduction_bottom_at": "L", "valence_spin_splitting_meV": 0, "valence_spin_splitting_coefficient_α_eV_Å": 0, "conduction_spin_splitting_meV": 0, "conduction_spin_splitting_coefficient_α_eV_Å": 0}, "structure": {"cell": {"a": 6.658, "c": 7.411}, "sites": [["Ag", "3f", 0.5, 0, 0], ["Co", "1b", 0, 0, 0.5], ["C", "6k", 0.2218, 0, 0.3462], ["N", "6k", 0.3455, 0, 0.2366]], "relaxed_in": "r²SCAN", "starting_structure": "a calculated one from the Materials Project"}, "ground_state": {"method": "r²SCAN", "program": "dft", "energy_above_hull_meV_per_atom": 370, "magnetic_order": "none"}, "notes_on_the_results": {"notes": ["Without the coupling, neither edge is a threefold level that lies clear of the other bands, so no split-off energy is given.", "The remaining notes are on the crystal's structure and ground state.", "The crystal's relaxation moved far from the starting structure."]}, "run_times": {"this_property": ["r²SCAN+SOC single point with band energies (16 atoms, 48 k-points, with a search for the band edges over many further k-points): 10 s on 16 vCPUs (AMD EPYC)."]}}